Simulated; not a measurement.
{"formula": "BaTiO3", "space_group": "Pm-3m", "property": "the elastic constants, and the bulk, shear and Young's moduli", "method": {"name": "small strains, starting from the crystal as relaxed in BEEF-vdW", "program": "VASP 6.6.1", "run_in": "BEEF-vdW", "as_run": ["VASP strained the relaxed crystal, in BEEF-vdW."], "in_general": "The cell is strained slightly along each independent direction, its atoms are relaxed, and the elastic constants are read from the stresses, in the ground state's own method and magnetic order. The moduli are Hill's means for a dense polycrystal at 0 K. They say how a perfect crystal gives at first, and nothing of when it yields or breaks. Our DFT code, VASP or ABINIT gives the forces and stresses, and our own scripts fit the constants to them. Outside our DFT code they also relax the atoms, and they correct VASP's stress for its cutoff."}, "notes": ["VASP strained the relaxed crystal, in BEEF-vdW."], "values": {"bulk_modulus_in_GPa": 158, "shear_modulus_in_GPa": 106, "Young's_modulus_in_GPa": 259}, "structure": {"cell": {"a": 4.034}, "sites": [["Ba", "1a", 0, 0, 0], ["Ti", "1b", 0.5, 0.5, 0.5], ["O", "3c", 0, 0.5, 0.5]], "relaxed_in": "BEEF-vdW", "starting_structure": "a calculated one from the Materials Project"}, "notes_on_the_results": {"notes": ["Elastic constants in GPa (atoms relaxed under strains of about 1%): C₁₁ = 273, C₁₂ = 101, C₄₄ = 121.", "A polycrystal, by Hill's mean: bulk modulus 158 GPa, shear modulus 106 GPa, Young's modulus 259 GPa, Poisson's ratio 0.23."]}, "run_times": {"this_calculation": ["The learned potential PET-OMat, finite-difference Hessian to precondition DFT's relaxation, 2 runs (5 atoms): 1 s each on 4 vCPUs (AMD EPYC).", "VASP, BEEF-vdW relaxation in a fixed cell for the elastic constants, 2 runs (5 atoms, 7×7×7 k-mesh, 1 step): 45 to 66 s each on 16 vCPUs (AMD EPYC).", "Together these used 30 vCPU-minutes."]}}